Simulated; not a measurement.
{"title": "Selective deposition: a molecule's loss from a full layer of SiMe₂(nOct)(NMe₂) [(dimethylamino)dimethyl(octyl)silane] on amorphous Al₂O₃ with 7.2 OH per nm², by heat", "notation": "A star marks what is bound to the surface. Where an atom or a bond is called the face's, it may be the layer's.", "scope": "Only a few sorts of loss were searched, and “the by-product” is whatever leaves the layer. The molecule's going back as it came isn't among them. A step that takes a proton of the face's was tried only for a molecule with one nearby. No other isomer of what leaves was searched.", "series": [{"series": "Selective deposition: a molecule's loss from a layer of SiMe₂(nOct)(NMe₂) [(dimethylamino)dimethyl(octyl)silane] on each surface, by heat", "what_changes": "the surface"}, {"series": "Selective deposition: a molecule's loss from a layer of each inhibitor on amorphous Al₂O₃ with 7.2 OH per nm², by heat", "what_changes": "the inhibitor"}], "method": {"slab": "The slab was cut from a glass that the learned potential PET-MAD-S 1.6 quenched from the melt, and that r²SCAN+rVV10 relaxed to zero stress. Its lower part is held, and carries three split water molecules. That potential placed the water, and annealed the slab, and r²SCAN+rVV10 then chose among several forms. It carries a layer of SiC₁₀H₂₃ from SiMe₂(nOct)(NMe₂), held by Si–O bonds, in place of some of the face's H (SiMe₂(nOct)(NMe₂) + H* → SiC₁₀H₂₃* + C₂H₇N), with 3 in the cell, or 2.7 per nm². Learned potentials proposed that packing, and it's full by our own criterion. For each sort of loss up to three molecules were tried, from the half that the potential finds better held (or the nearest pairs, for a disulfide), and the easiest is given. A weaker one may go sooner, and the last ones later. For this record DFT relaxed all but the 52 held atoms of the slab's 210 (Al₃₆Si₃C₃₀H₈₀O₆₁), in a periodic cell of 10.36 by 10.70 Å at 90° (1.11 nm²) that is 37.5 Å high.", "dft": "Plane-wave PAW DFT, with a cutoff of 540 eV (around which the plane waves fade out), the Γ point alone, Gaussian smearing of 0.01 eV and a dipole correction. Each gas is one molecule in a box, at the same cutoff. Structures were converged on r²SCAN+rVV10's own forces, to 0.03 eV/Å unless a doubt says otherwise, by our optimiser, in which a learned potential only chooses the next point. Each energy is then a single point with a search for lower electronic states, magnetic ones included. The values in HSE06-D3(BJ), optB88-vdW, rev-vdW-DF2 and ωB97M-V are such single points on r²SCAN+rVV10's structures, and not those methods' own minima or saddles.", "search_for_reactions": "The sorts of reaction were chosen by rule, from the molecule's groups and the face's sites. Each was searched with the potential PET-MAD (PET-MAD-S 1.6, learned from r²SCAN without spin), with D3(BJ) added, from many conformers at a few sites of each kind, by climbing from half-made bonds and by driving them. DFT followed the likeliest paths of the likeliest sorts, going by their tops and by how firmly their products are held. A product is its own path's, and a lower one may lie at another site. A saddle has a negative curvature in DFT, and was followed down on both sides. No barrier was searched for between the layer and a path's own start. A lower path, or another reaction altogether, may exist.", "warnings": "The optimiser's points go through the program's interface for dynamics, which can warn of a trajectory's energy whenever the search jumps to an unrelated structure. A real change of electronic state at a given structure shows against its single point, and is then listed as a doubt.", "states": "All of these are r²SCAN+rVV10's, unless a key names another method. An atom's number is its place in the cell, and a bonded neighbour is any atom within about 1.3 times the sum of the covalent radii, which at a saddle can be a mere contact. Energies count from the surface before the step, with any arriving gas far away. An imaginary wavenumber is from DFT's curvature along a direction that the optimiser's model gave, so its size is a lower limit. A slab's gap and edges are those of the whole thin slab at its k-points, surface states and underside included, so they aren't the material's own. Where a molecule has no bound empty level, its LUMO is a state of its box. The dipole is the whole cell's, and is positive where its positive end is on top. Lists of vibrations hold the other atoms still, and so can give a smaller imaginary one. Positions are those of the molecule and the atoms that hold it, with the vacuum along +z."}, "known_errors": ["This method's transition states missed our check against measurements: r²SCAN+rVV10 put 18 of 19, mostly of small molecules on silicon and metals, lower against the gas than experiments do, and was off by 0.38 eV on average (76% of their mean size, or 3.7 decades in a rate at 250 °C), and rev-vdW-DF2 by 0.30 eV (59%). A second check judged r²SCAN+rVV10's mean errors by pass marks that we fixed beforehand. Its measurements are mostly of small molecules, and its desorptions mostly of weakly bound ones, near 200 K. The 55 free-energy barriers to desorption from metals were 22% off, mostly too high, which passes, but is no better than guessing one value for all (rev-vdW-DF2 was 30% off, mostly too low, and misses). Without Au and Ag r²SCAN+rVV10's error is 32%, which would miss. The 31 on bare oxides and graphite were 18% off, which passes (rev-vdW-DF2 was 29% off, and misses). The 20 prefactors of desorption were 1.5 decades off, mostly too high, which only just passes, but is no better than guessing one value for all. The 16 free-energy barriers to a first reaction on metals were 26% off, mostly too low, which misses (rev-vdW-DF2 was 26% off, mostly too low, and misses). The 14 free-energy barriers to a layer's decomposition on metals were 51% off, mostly too high, which misses, and is no better than guessing one value for all (rev-vdW-DF2 was 50% off, and misses). The worst was four times too high, in a perfect layer that left its fragments no free site, and 3 more layers gave no value. The 10 chances that a precursor reacts at a collision were 4.2 decades off, too high in 8, which misses, and is no better than guessing one value for all (rev-vdW-DF2 was 4.0 decades off, too high in 8, and misses). About half of those references are our estimates from the dose that saturates a face, whereas the calculation is for its best site. The 12 chances that H₂ or CH₄ reacts at a collision with a metal were 1.6 decades off, too high in 12, which passes (rev-vdW-DF2 was 1.0 decades off, too high in 10, and passes). The 43 full layers' densities were 27% off, which misses. On metals the outcome was right for 42 of 43 molecules that react on heating, and 18 of 27 that leave whole, which misses. Another 5 of its slowest cases hadn't ended. No rate was checked for a precursor of Mo, Ru or Hf, on a native oxide, or for any precursor on a layer.", "Outside the rates, energies are electronic ones, extrapolated to no smearing, with no zero-point, thermal or entropy terms and no spin–orbit coupling. They hold for this slab and coverage, and the slab's size wasn't varied for this case.", "The layer is one small, perfect patch, and its neighbours' rearranging adds noise to every energy. A molecule beside a gap, a step or an earlier loss may go much sooner. One that has made further bonds to the face or to its neighbours, which this layer leaves out, may go much later.", "These are calculated steps on ideal slabs, and no forecast of whether or where a film grows, even where the methods agree. A rule that we built on such steps called 22 of 50 published cases of selective deposition rightly (44%), where always saying “no selectivity” gets 25.", "The Al₂O₃ slab isn't in its lowest form. The values here count from the slab as it was prepared, unless they say otherwise."], "doubts": ["This is one patch of 1.1 nm² of one glass, whose sites differ from each other and from other patches'.", "Some of these results are doubtful; see the notes after them."], "reactions": [{"sort": "leaving with a proton of the face's", "equation": "C₁₀H₂₃OSi* + H* → C₁₀H₂₄OSi", "reacting_bonds": {"where_the_path's_search_began": "with the proton of an OH bonded to two Al, for the second molecule that was tried", "bonds_to_form": ["H108–O107"], "bonds_to_break": ["O85–H108"], "bonds_free_to_break_or_stay": ["O107–Al73"]}, "outcome": "One saddle was found on the path.", "doubts": ["Some of these results are doubtful; see the notes after them."], "values": [{"quantity": "energy of the highest saddle, from the surface before it", "eV": {"r²SCAN+rVV10": 0.39, "HSE06-D3(BJ)": 0.4, "optB88-vdW": 0.34, "rev-vdW-DF2": 0.32, "ωB97M-V": 0.48}, "agreement": "The slab's 5 methods with dispersion agree on the sign, and span 0.16 eV, or 41% of r²SCAN+rVV10's value."}, {"quantity": "reaction energy with all the products on the surface, from the surface before it", "eV": {"r²SCAN+rVV10": 0.27, "HSE06-D3(BJ)": 0.27, "optB88-vdW": 0.19, "rev-vdW-DF2": 0.19, "ωB97M-V": 0.27}, "agreement": "The slab's 5 methods with dispersion agree on the sign, and span 0.08 eV, or 30% of r²SCAN+rVV10's value."}, {"quantity": "reaction energy with the by-product in the gas, from the surface before it", "eV": {"r²SCAN+rVV10": 1.93, "HSE06-D3(BJ)": 2.07, "optB88-vdW": 2.31, "rev-vdW-DF2": 1.68, "ωB97M-V": 2.17}, "agreement": "The slab's 5 methods with dispersion agree on the sign, and span 0.63 eV, or 33% of r²SCAN+rVV10's value."}, {"quantity": "desorption energy of the by-product, which includes the surface's relaxation afterwards, with no barrier searched for", "eV": {"r²SCAN+rVV10": 1.67, "HSE06-D3(BJ)": 1.8, "optB88-vdW": 2.12, "rev-vdW-DF2": 1.5, "ωB97M-V": 1.9}, "agreement": "The slab's 5 methods with dispersion agree on the sign, and span 0.62 eV, or 37% of r²SCAN+rVV10's value."}], "states": [{"state": "the path's start", "is": "a minimum", "energy_eV": 0.0, "lengths_Å": {"H108–O107": 2.08, "O85–H108": 0.97, "O107–Al73": 1.79}}, {"state": "the saddle", "is": "a saddle", "energy_eV": 0.39, "lengths_Å": {"H108–O107": 1.19, "O85–H108": 1.24, "O107–Al73": 1.95}, "angles_deg": {"O85–H108–O107": 139, "Al73–O107–H108": 72}, "imaginary_wavenumber_per_cm": 829, "bonded_neighbours_Å": {"Al73": "O85 1.85, O76 1.85, O82 1.86, O57 1.87, O107 1.95, H108 1.94", "O85": "H108 1.24, Al83 1.77, Al73 1.85", "O107": "H108 1.19, Si177 1.67, Al73 1.95", "H108": "O107 1.19, O85 1.24, Al73 1.94"}, "bader_charges_e": {"Al73": 2.6, "O85": -1.6, "O107": -1.59, "H108": 0.62}, "gap_eV": {"r²SCAN+rVV10": 4.26, "HSE06-D3(BJ)": 5.13}, "dipole_e_Å": -0.04, "other_bonds_since_the_reactants": "O74–Al83 parted"}, {"state": "the path's end", "is": "a minimum", "energy_eV": 0.27, "lengths_Å": {"H108–O107": 0.99, "O85–H108": 1.74, "O107–Al73": 2.12}, "bonded_neighbours_Å": {"Al73": "O85 1.77, O57 1.85, O76 1.86, O82 1.86, O107 2.12", "O85": "Al83 1.74, Al73 1.77", "O107": "H108 0.99, Si177 1.69, Al73 2.12", "H108": "O107 0.99"}, "bader_charges_e": {"Al73": 2.59, "O85": -1.67, "O107": -1.52, "H108": 0.63}, "gap_eV": {"r²SCAN+rVV10": 4.44, "HSE06-D3(BJ)": 5.33}, "dipole_e_Å": 0.14, "other_bonds_since_the_reactants": "O74–Al83 parted"}, {"state": "the surface after the step", "is": "a minimum", "bonded_neighbours_Å": {"Al73": "O85 1.71, O57 1.79, O76 1.84, O82 1.86", "O85": "Al73 1.71, Al83 1.74"}, "bader_charges_e": {"Al73": 2.58, "O85": -1.69}, "gap_eV": {"r²SCAN+rVV10": 4.0, "HSE06-D3(BJ)": 4.87}, "band_edges_from_the_vacuum_eV": {"r²SCAN+rVV10": {"highest_filled": -6.16, "lowest_empty": -2.16}, "HSE06-D3(BJ)": {"highest_filled": -6.8, "lowest_empty": -1.93}}, "dipole_e_Å": -0.22, "other_bonds_since_the_reactants": "O74–Al83 parted"}, {"state": "the leaving gas", "is": "a molecule of SiC₁₀H₂₄O", "lengths_Å": {"H108–O107": 0.96}, "bonded_neighbours_Å": {"O107": "H108 0.96, Si177 1.66", "H108": "O107 0.96"}, "bader_charges_e": {"O107": -1.42, "H108": 0.58}, "homo_lumo_gap_eV": {"r²SCAN+rVV10": 6.47, "HSE06-D3(BJ)": 6.82}}], "vibrations_at_its_top": {"method": "r²SCAN+rVV10, harmonic, with imaginary wavenumbers written as negative", "moving_atoms": "C10H24AlO2Si", "zero_point_energy_less_the_reactants_eV": -0.12, "wavenumbers_per_cm": [3125, 3099, 3094, 3082, 3079, 3073, 3052, 3049, 3039, 3033, 3024, 3018, 3011, 3008, 3002, 3000, 2999, 2991, 2987, 2981, 2980, 2976, 2957, 1835, 1498, 1490, 1486, 1482, 1479, 1470, 1464, 1461, 1455, 1448, 1443, 1440, 1439, 1397, 1384, 1378, 1373, 1343, 1336, 1328, 1324, 1316, 1292, 1282, 1265, 1258, 1255, 1230, 1196, 1175, 1129, 1124, 1092, 1085, 1071, 1043, 1031, 1020, 1002, 950, 930, 927, 898, 853, 840, 824, 804, 764, 753, 748, 738, 734, 728, 681, 666, 653, 604, 519, 504, 431, 426, 403, 371, 364, 323, 313, 278, 271, 257, 253, 245, 234, 228, 221, 191, 172, 164, 158, 150, 144, 121, 114, 101, 91, 89, 62, 58, 53, 31, -797]}, "positions_Å": {"the saddle": "O57 2.74 8.52 13.04; Al73 2.83 8.30 14.89; O76 3.49 6.57 14.86; O82 1.02 8.04 15.25; Al83 5.01 10.82 14.28; O85 3.68 9.94 15.05; O107 3.22 8.54 16.79; H108 3.60 9.51 16.21; Si177 4.09 8.12 18.15; C178 3.06 7.91 19.68; H179 2.23 7.21 19.57; H180 2.66 8.86 20.03; H181 3.70 7.52 20.48; C182 5.23 9.58 18.45; H183 4.64 10.50 18.46; H184 5.74 9.50 19.41; H185 5.99 9.65 17.67; C186 4.39 -0.23 22.69; C187 4.12 0.81 21.62; C188 5.36 1.61 21.25; C189 5.12 2.64 20.15; C190 6.37 3.38 19.70; C191 6.10 4.37 18.56; C192 5.32 5.61 18.98; C193 5.02 6.53 17.80; H194 3.49 -0.81 22.94; H195 4.74 0.23 23.62; H196 5.16 -0.94 22.37; H197 3.73 0.33 20.72; H198 3.33 1.50 21.96; H199 5.75 2.12 22.15; H200 6.15 0.92 20.94; H201 4.67 2.13 19.29; H202 4.36 3.35 20.50; H203 7.13 2.66 19.39; H204 6.81 3.92 20.55; H205 7.06 4.69 18.12; H206 5.55 3.86 17.76; H207 5.90 6.14 19.76; H208 4.38 5.31 19.46; H209 5.95 6.79 17.28; H210 4.42 5.97 17.08", "the surface after the step": "O57 2.76 8.54 12.91; Al73 2.84 8.35 14.69; O76 3.51 6.65 14.89; O82 1.11 8.10 15.30; Al83 4.94 10.76 14.39; O85 3.69 9.78 15.12"}, "notes_on_the_results": {"doubts": ["In the saddle the molecule comes within 2.5 Å of its periodic image, so the values are those of a crowded layer."]}}], "rates": {"about": "Rates are by transition-state theory, from each named method's energies on r²SCAN+rVV10's structures, with a value for each temperature. The spread is the range of the methods' logarithms. rev-vdW-DF2 and optB88-vdW are close kin, so their agreement shows little. Gases are ideal, with their translation, rigid rotation, symmetry number and spin. Calculated vibrations are r²SCAN+rVV10's harmonic ones, of the whole molecule and of the surface's light atoms that it engages. A small imaginary one counts as real, and any under 50 cm⁻¹ is raised to that. Every site is taken to cover 0.2 nm², to match the calculated one, to ignore its neighbours and to trap each molecule that strikes it while it's empty. Desorption follows from that by detailed balance. “At once” marks a constant over kT/h, about 10¹³ s⁻¹, where this theory fails and no spread is given. A reaction's rate is how fast an unreacted site is converted for good, if that were its only reaction. A layer's group that leaves as a molecule counts as lost only once it's in the gas. Tunnelling, other conformers and a weakly bound molecule's free gliding are left out, so the spread isn't the whole error. These are single steps on an ideal face, and not rates of growth.", "celsius": [150, 250, 350, 450], "reactions": [{"equation": "C₁₀H₂₃OSi* + H* → C₁₀H₂₄OSi", "vibrations": "calculated", "over_its_transition_state": {"log10_prefactor_per_second_at_250_C": 13.0, "arrhenius_activation_energy_eV_at_250_C": {"r²SCAN+rVV10": 0.29, "rev-vdW-DF2": 0.22, "optB88-vdW": 0.24, "HSE06-D3(BJ)": 0.3, "ωB97M-V": 0.38}, "log10_rate_constant_per_second": {"r²SCAN+rVV10": [9.5, 10.2, 10.6, 11.0], "rev-vdW-DF2": [10.4, 10.9, 11.2, 11.5], "optB88-vdW": [10.1, 10.6, 11.0, 11.3], "HSE06-D3(BJ)": [9.4, 10.1, 10.5, 10.9], "ωB97M-V": [8.5, 9.3, 9.9, 10.3], "spread": [1.9, 1.6, 1.3, 1.2]}}, "log10_reverse_rate_constant_per_second": {"r²SCAN+rVV10": [12.2, 12.3, 12.4, 12.4], "rev-vdW-DF2": [12.1, 12.2, 12.3, 12.3], "optB88-vdW": [11.9, 12.0, 12.1, 12.2], "HSE06-D3(BJ)": [12.1, 12.2, 12.3, 12.3], "ωB97M-V": [11.2, 11.4, 11.6, 11.8], "spread": [1.0, 0.9, 0.8, 0.6]}, "desorption_of_its_by_product": {"log10_prefactor_per_second_at_250_C": 20.8, "arrhenius_activation_energy_eV_at_250_C": {"r²SCAN+rVV10": 1.57, "rev-vdW-DF2": 1.4, "optB88-vdW": 2.03, "HSE06-D3(BJ)": 1.7, "ωB97M-V": 1.8}, "log10_rate_constant_per_second": {"r²SCAN+rVV10": [2.1, 5.7, 8.1, 9.8], "rev-vdW-DF2": [4.1, 7.3, 9.4, 11.0], "optB88-vdW": [-3.4, 1.3, 4.4, 6.6], "HSE06-D3(BJ)": [0.5, 4.4, 7.0, 8.9], "ωB97M-V": [-0.7, 3.4, 6.2, 8.2], "spread": [7.5, 6.0, 5.0, 4.4]}}, "log10_rate_per_site_per_second": {"r²SCAN+rVV10": [-0.6, 3.6, 6.4, 8.4], "rev-vdW-DF2": [2.3, 5.9, 8.3, 10.0], "optB88-vdW": [-5.2, -0.1, 3.3, 5.7], "HSE06-D3(BJ)": [-2.2, 2.3, 5.3, 7.4], "ωB97M-V": [-3.4, 1.3, 4.5, 6.7], "spread": [7.5, 6.0, 5.0, 4.3]}}]}, "notes_on_the_results": {"doubts": ["The layer is crowded, in that its weakest molecule gains 0.5 eV less than a lone one in r²SCAN+rVV10. Any one molecule's loss can relieve that, so a fast loss may only thin the layer."]}, "run_times": ["r²SCAN+rVV10 relaxation, with the learned potential PET-MAD choosing the steps, 2 runs (174 to 210 atoms): 55 to 245 s each on 16 vCPUs (AMD EPYC).", "r²SCAN+rVV10 single point, with a search for lower electronic states, 6 runs (174 to 210 atoms): 60 to 251 s each on 16 vCPUs (AMD EPYC, Intel Xeon).", "search for the step's paths with the learned potential PET-MAD and D3(BJ) (210 atoms): 2,258 s on 32 vCPUs (Intel Xeon).", "r²SCAN+rVV10 search for saddles and their ends in the DFT code, with the learned potential PET-MAD choosing the steps (210 atoms): 669 s on 16 vCPUs (AMD EPYC).", "r²SCAN+rVV10 relaxation of a molecule in the DFT code, with the learned potential PET-MAD choosing the steps (36 atoms): 31 s on 16 vCPUs (AMD EPYC).", "r²SCAN+rVV10 single point of a molecule in the DFT code, with a search for lower electronic states (36 atoms): 125 s on 16 vCPUs (Intel Xeon).", "rev-vdW-DF2 single point of a molecule in the DFT code, with a search for lower electronic states (36 atoms): 72 s on 16 vCPUs (Intel Xeon).", "optB88-vdW single point of a molecule in the DFT code, with a search for lower electronic states (36 atoms): 67 s on 16 vCPUs (AMD EPYC).", "HSE06-D3(BJ) single point of a molecule in the DFT code, with a search for lower electronic states (36 atoms): 138 s on 16 vCPUs (Intel Xeon).", "ωB97M-V single point of a molecule in the DFT code, with a search for lower electronic states (36 atoms): 304 s on 16 vCPUs (Intel Xeon).", "rev-vdW-DF2 single point, with a search for lower electronic states (210 atoms): 62 s on 16 vCPUs (AMD EPYC).", "optB88-vdW single point, with a search for lower electronic states (210 atoms): 241 s on 16 vCPUs (Intel Xeon).", "HSE06-D3(BJ) single point, with a search for lower electronic states (210 atoms): 582 s on 16 vCPUs (Intel Xeon).", "ωB97M-V single point, with a search for lower electronic states (210 atoms): 1,192 s on 16 vCPUs (AMD EPYC).", "rev-vdW-DF2 single points on 3 structures in the DFT code, with a search for lower electronic states (210 atoms): 570 s on 16 vCPUs (Intel Xeon).", "optB88-vdW single points on 3 structures in the DFT code, with a search for lower electronic states (210 atoms): 502 s on 16 vCPUs (Intel Xeon).", "HSE06-D3(BJ) single points on 3 structures in the DFT code, with a search for lower electronic states (210 atoms): 711 s on 16 vCPUs (AMD EPYC).", "ωB97M-V single points on 3 structures in the DFT code, with a search for lower electronic states (210 atoms): 11,000 s on 16 vCPUs (Intel Xeon).", "r²SCAN+rVV10 force constants by finite differences in the DFT code, 14 runs (36 to 210 atoms): 111 to 2,729 s each on 16 vCPUs (AMD EPYC, Intel Xeon)."]}